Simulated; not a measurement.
{"formula": "K3GdAs2S8", "space_group": "C2/c", "property": "surface energy and band edges", "of": {"face": "(0 1 0)", "termination": "half a plane of K, with KS2 at 0.13 Å beneath it as cut"}, "method": {"name": "r²SCAN+rVV10 on a slab, with HSE06 for the band edges that are marked so", "program": "dft", "known_error": "Magnets with a gap are untested, and on ten faces of other crystals ionisation energies were on average 0.8 eV too low in r²SCAN and 0.4 eV off in HSE06, and up to 1.7 and 1.1 too low."}, "notes": ["The slab was started in the crystal's magnetic order, and no other was tried at the face.", "The moments are sizes, for each element's outermost atoms, however deep those lie. Each is within a sphere whose radius is about 0.4 of its atom's shortest bond, so a change in that bond at the face changes the value by that alone.", "The cut leaves half of one plane on each side, and a face that ends in a whole plane can have very different values.", "The cut breaks 19.8 K–S (3.12 to 3.71 Å) bonds per nm², for the two new faces together.", "The slab's atoms weren't shaken in DFT, so any distortion that orders the orbitals at the face may have been missed. In our tests with a U on six faces whose ions have a choice of orbitals, shaking lowered two surface energies, by 12 and 23%.", "The slab is bare and stoichiometric. A learned potential (PET-OMat, with Tb for Gd) chose its cut and starting positions, from which r²SCAN+rVV10 relaxed it, with its middle held. A reconstruction may have been missed.", "The remaining notes are on the crystal's structure and ground state.", "The gap in r²SCAN+rVV10 is typically 20 to 30% too narrow, by our tests.", "r²SCAN+rVV10 can choose the wrong magnetic order, or give one to a crystal that really has none."], "caution": "The crystal's structure or ground state is in some doubt; see the notes after the results.", "structure": {"cell": {"a": 10.343, "b": 18.551, "c": 8.746, "beta": 116.52}, "sites": [["K", "4a", 0, 0, 0], ["K", "4e", 0, 0.236, 0.25], ["K", "4e", 0, 0.4951, 0.25], ["Gd", "4e", 0, 0.7436, 0.25], ["As", "8f", 0.2192, 0.3781, 0.1034], ["S", "8f", 0.0122, 0.3568, 0.5186], ["S", "8f", 0.182, 0.1759, 0.65], ["S", "8f", 0.2001, 0.172, 0.0626], ["S", "8f", 0.246, 0.0085, 0.8726]], "relaxed_in": "r²SCAN+rVV10", "starting_structure": "a measured one from the Crystallography Open Database", "slab": {"atoms": 84, "thickness_A": 27.8, "surface_cell": {"a": 8.75, "b": 10.13, "gamma": 114.0}}}, "values": {"surface_energy_J_per_m2": 0.33, "ionisation_energy_eV": 4.76, "electron_affinity_eV": 2.77, "ionisation_energy_hse06_eV": 5.2, "electron_affinity_hse06_eV": 2.45, "gap_at_face_eV": 1.99, "tensile_surface_stress_averaged_over_directions_N_per_m": 0.2, "outer_atoms_move_out_from_slab_middle_A": {"K": -0.58}, "moment_within_spheres_of_topmost_atoms_μB": {"Gd": 6.98}, "their_moment_within_spheres_in_the_crystal_μB": {"Gd": 6.99}}, "ground_state": {"method": "r²SCAN+rVV10", "program": "dft", "energy_above_hull_meV_per_atom": 0, "magnetic_order": "ferromagnetic", "kind_of_order_is_decided_in_this_method": false}, "notes_on_the_results": {"notes": ["The remaining notes are on the crystal's structure and ground state.", "The magnetic order is undecided, since the lowest states are too close to rank with confidence."]}, "run_times": {"this_property": ["The learned potential PET-OMat, first guess at the structure, which DFT may not use (28 atoms): 10 s on 4 vCPUs (AMD EPYC).", "The learned potential PET-OMat, screening and relaxations of candidate slabs, 6 runs: from 78 s (at most 96 atoms, 1 face) to 6.0 min (at most 96 atoms, 13 faces) on 16 vCPUs, summing to 16 min.", "r²SCAN+rVV10 relaxation in a fixed cell, 4 runs (4 k-points, spin-polarised, cell with vacuum): from 9.8 min (56 atoms, 7 steps) to 2.4 h (84 atoms, 28 steps) on 16 vCPUs, summing to 3.5 h.", "r²SCAN+rVV10 single point, 15 runs (spin-polarised): from 48 s (28 atoms, 16 k-points) to 34 min (28 atoms, 330 k-points) on 16 vCPUs, summing to 2.5 h.", "r²SCAN+rVV10 single point, 5 runs (84 atoms, spin-polarised, cell with vacuum): from 31 min (36 k-points) to 68 min (4 k-points) on 32 vCPUs, summing to 3.8 h.", "r²SCAN+rVV10 single point with band energies, 3 runs (spin-polarised): from 65 s (28 atoms, 12 k-points, bands at 1 k-point) to 21 min (84 atoms, 6 k-points, bands at 17 k-points, cell with vacuum) on 16 vCPUs (AMD EPYC), summing to 38 min.", "HSE06 single point, 3 runs (spin-polarised): from 4.7 min (28 atoms, 12 k-points) to 70 min (56 atoms, 4 k-points, cell with vacuum) on 32 vCPUs, summing to 2.0 h.", "Together these used 298 vCPU-hours.", "These runs were for 6 cuts of its faces together."]}}